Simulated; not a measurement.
{"formula": "FeRh3Al2", "space_group": "P4/mmm", "property": "magnetic moments under pressure", "method": {"name": "r²SCAN, from cells of slightly less and more volume with the shape and atoms relaxed, at 0 K", "program": "dft", "known_error": "In our tests of r²SCAN on three strongly magnetic metals, the net moment's fall with pressure was within 12% of the measured one in two of them, but three times too small in YFe₂, and in 29 crystals whose d ln m/d ln V was 1 or more, another meta-GGA found no magnetic order in half, and typically differed by a factor of two in the rest."}, "notes": ["The remaining notes are on the crystal's structure and ground state.", "r²SCAN puts the magnetic metals Cr, Fe and Co too low in energy beside many of their compounds, so one that has been made can seem unstable, most of all where that element is among its competing phases.", "r²SCAN can give a metal moments that are too large, or that the real one lacks, and can choose the wrong order."], "values": {"log_moment_slope_with_log_volume": 0.39, "hydrostatic_bulk_modulus_GPa": 214}, "structure": {"cell": {"a": 2.976, "c": 8.989}, "sites": [["Fe", "1a", 0, 0, 0], ["Rh", "1d", 0.5, 0.5, 0.5], ["Rh", "2h", 0.5, 0.5, 0.1695], ["Al", "2g", 0, 0, 0.3329]], "relaxed_in": "r²SCAN", "starting_structure": "a calculated one from the Alexandria database"}, "ground_state": {"method": "r²SCAN", "program": "dft", "energy_above_hull_meV_per_atom": 15, "magnetic_order": "ferromagnetic"}, "notes_on_the_results": {"notes": ["With 2% less and more volume (steps of 0.02 in ln V), and the shape and atoms relaxed, in the same magnetic order, the pressure changes by +4.48 and −4.09 GPa, which is a bulk modulus of 214 GPa. Each 1% of volume changes a by 0.34% and c by 0.32%.", "The integral of the spin density's size, which is 0.81 μB per atom, changes by −0.78% when squeezed and by +0.77% when stretched, so d ln m/d ln V is 0.39. The net moment changes by −0.015 and +0.014 μB per formula unit."]}, "run_times": {"this_property": ["r²SCAN relaxation in a fixed cell, 7 runs (6 atoms, 1,152 k-points, spin-polarised): from 11 s (3 steps) to 17 s (4 steps) on 16 vCPUs (AMD EPYC), summing to 89 s."]}}